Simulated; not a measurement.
{"formula": "Rb2Pu3OsO12", "space_group": "P-1", "property": "Bader charges", "method": {"name": "r²SCAN+U (U = 1 eV on Pu), with Bader's analysis of the density", "program": "our DFT code", "known_error": "In our tests on over 100 crystals, our DFT code's and VASP's mean charges of an element differed by 0.01 e in the median, and by about 0.3 e at most, in perchlorates, where our DFT code's match a calculation with all the electrons."}, "notes": ["Sites are numbered by element in the order of the structure's list, and are given only where an element's atoms differ by 0.05 e or more.", "A Bader charge is not an oxidation state: in a salt it's usually smaller, and in an alloy it also counts how the atoms share the space.", "Our own script averages the atoms' charges, and gives any maximum of the density on a bond between two like atoms of a non-metal or metalloid to those atoms.", "The values leave out spin–orbit coupling.", "The remaining notes are on the crystal's structure and ground state.", "An order of f orbitals can distort a crystal far more here than it really does.", "The magnetic orders were compared without spin–orbit coupling, which is strong on Os, and can change which is lowest.", "r²SCAN+U can choose the wrong magnetic order, or give one to a crystal that really has none."], "caution": "The crystal's structure or ground state is in some doubt; see the notes after the results.", "structure": {"cell": {"a": 6.908, "b": 7.06, "c": 7.394, "alpha": 116.33, "beta": 91.31, "gamma": 115.95}, "sites": [["Rb", "2i", 0.3796, 0.7632, 0.6196], ["Pu", "1a", 0, 0, 0], ["Pu", "1b", 0, 0, 0.5], ["Pu", "1e", 0.5, 0.5, 0], ["Os", "1c", 0, 0.5, 0], ["O", "2i", 0.0304, 0.2105, 0.4021], ["O", "2i", 0.1075, 0.8368, 0.2135], ["O", "2i", 0.1647, 0.434, 0.1507], ["O", "2i", 0.2387, 0.6019, 0.9018], ["O", "2i", 0.3007, 0.1125, 0.0069], ["O", "2i", 0.3759, 0.2634, 0.7129]], "relaxed_in": "r²SCAN+U (U = 1 eV on Pu)", "starting_structure": "a calculated one from the Alexandria database"}, "values": {"mean_charges_e": {"Rb": 0.9, "Pu": 2.56, "Os": 2.79, "O": -1.02}, "charges_of_unlike_sites_e": {"O1": -0.99, "O2": -1.13, "O3": -1.07, "O4": -0.96, "O5": -0.98, "O6": -1.01}, "mean_basin_volumes_Å3": {"Rb": 26.2, "Pu": 15.2, "Os": 9.5, "O": 14.3}}, "ground_state": {"method": "r²SCAN+U", "program": "our DFT code", "energy_above_hull_meV_per_atom": 78, "magnetic_order": "antiferromagnetic"}, "notes_on_the_results": {"notes": ["The remaining notes are on the crystal's structure and ground state.", "The crystal's relaxation began in space group R-3m with 18 atoms in the primitive cell, and didn't keep that symmetry.", "The ground state's moments on plutonium are the spins alone, without the orbital moments that spin–orbit coupling brings. The real moments on plutonium, and their order, may be quite different, or they may vanish.", "The ground state's band edges weren't searched for again with spin–orbit coupling, so its gap with that may be too wide.", "The crystal has moments on Os, which has no U, and in our tests on such compounds the gap in r²SCAN+U was typically a third of HSE06's."]}, "run_times": {"this_property": ["Our DFT code, r²SCAN+U single point with Bader charges (36 atoms, 72 k-points, spin-polarised): 4.5 min on 16 vCPUs (Intel Xeon)."]}}